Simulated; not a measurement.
{"formula": "Sr4CuMn2O9", "space_group": "P1", "property": "relaxed structure and formation energy", "method": {"name": "r²SCAN+U (U = 3 eV on Cu and 1.7 eV on Mn)", "program": "dft", "known_error": "On oxides, oxysalts and halides of mono- and divalent Cu in our tests, each left out of the fit of its elements' energies, it missed measured formation enthalpies by 0.02 eV per atom on average. Its competing phases and elements may have used any of our builds. Put on one zero, their energies agreed within 0.13 meV per atom in nine of ten, but about one magnetic run in fifty ended in another state."}, "notes": ["A learned potential took the relaxation's first steps, and DFT finished it. No distortion of lower symmetry was looked for, except any that an order of spins or orbitals brings, so the crystal may be unstable against one.", "The hull is built from a list of measured and predicted phases of these elements, in the same method. Most of those were relaxed by a learned potential and then loosely by DFT, which in a few left the potential's cell as it was.", "The energies of the metals with a U, and of O₂, F₂ and Cl₂, each have a shift that is fitted to measured formation enthalpies.", "A label such as Sr1 counts that element's sites, in the structure's order.", "The formation energy is relative to fcc Sr (ferromagnetic in r²SCAN, unlike the real metal; the moments lower that metal by about 8 meV per Sr atom), Cu's fitted energy, Mn's fitted energy and O₂'s fitted energy.", "Our list of phases has no other structure of this formula, so none was compared.", "The relaxed crystal is itself among the listed phases, one from the Materials Project.", "In our tests on ten oxides and oxychlorides of divalent Cu, the gap in r²SCAN with a U missed measured ones by 0.4 eV on average, and was from 1.0 too narrow to 0.4 too wide.", "r²SCAN+U can choose the wrong magnetic order, or give one to a crystal that really has none.", "Where Cu is beyond divalent, the gap and the moments can be false: r²SCAN with a U gave both to LaCuO₃, whose films are paramagnetic metals (Wang et al., arXiv:2504.07369, 2025)."], "caution": "Some of these results are doubtful; see the notes after them.", "structure": {"cell": {"a": 7.812, "b": 9.593, "c": 9.596, "alpha": 60.22, "beta": 89.84, "gamma": 89.97}, "sites": [["Sr", "1a", 0, 0, 0], ["Sr", "1a", 0, 0.3545, 0.2871], ["Sr", "1a", 0.2439, 0.0282, 0.3115], ["Sr", "1a", 0.2489, 0.3064, 0.6658], ["Sr", "1a", 0.2542, 0.6618, 0.957], ["Sr", "1a", 0.4998, 0.9718, 0.9714], ["Sr", "1a", 0.5022, 0.3354, 0.3332], ["Sr", "1a", 0.5032, 0.6849, 0.6261], ["Sr", "1a", 0.7468, 0.6632, 0.9832], ["Sr", "1a", 0.7487, 0.3403, 0.6341], ["Sr", "1a", 0.7525, 0.9949, 0.3105], ["Sr", "1a", 0.992, 0.6376, 0.6453], ["Cu", "1a", 0.0089, 0.9442, 0.6941], ["Cu", "1a", 0.2492, 0.6678, 0.3649], ["Cu", "1a", 0.4897, 0.279, 0.0303], ["Mn", "1a", 0.155, 0.3368, 0.9677], ["Mn", "1a", 0.3447, 0.0047, 0.6365], ["Mn", "1a", 0.5859, 0.6695, 0.3027], ["Mn", "1a", 0.6755, 0.0096, 0.6326], ["Mn", "1a", 0.8241, 0.3371, 0.968], ["Mn", "1a", 0.9132, 0.6702, 0.2993], ["O", "1a", 0.0276, 0.6771, 0.1281], ["O", "1a", 0.0573, 0.5103, 0.4562], ["O", "1a", 0.0573, 0.8225, 0.3109], ["O", "1a", 0.2002, 0.8538, 0.6257], ["O", "1a", 0.2029, 0.9853, 0.8054], ["O", "1a", 0.224, 0.1778, 0.4809], ["O", "1a", 0.274, 0.4928, 0.7952], ["O", "1a", 0.2979, 0.1682, 0.9873], ["O", "1a", 0.2982, 0.3483, 0.1196], ["O", "1a", 0.4386, 0.8262, 0.3018], ["O", "1a", 0.4442, 0.5149, 0.4674], ["O", "1a", 0.4705, 0.6594, 0.1403], ["O", "1a", 0.5072, 0.0123, 0.4785], ["O", "1a", 0.5073, 0.1465, 0.6603], ["O", "1a", 0.5092, 0.8397, 0.7846], ["O", "1a", 0.6797, 0.35, 0.1147], ["O", "1a", 0.6807, 0.1748, 0.9832], ["O", "1a", 0.7135, 0.4942, 0.797], ["O", "1a", 0.7482, 0.8251, 0.1561], ["O", "1a", 0.7491, 0.6725, 0.4548], ["O", "1a", 0.7511, 0.5174, 0.3093], ["O", "1a", 0.7852, 0.181, 0.4755], ["O", "1a", 0.8175, 0.9958, 0.7947], ["O", "1a", 0.8208, 0.8634, 0.6185], ["O", "1a", 0.9903, 0.1848, 0.137], ["O", "1a", 0.9917, 0.311, 0.8284], ["O", "1a", 0.9924, 0.4911, 0.9624]], "relaxed_in": "r²SCAN+U (U = 3 eV on Cu and 1.7 eV on Mn)", "before_relaxation": {"source": "a calculated one from the Materials Project", "space_group": "P1", "cell": {"a": 7.805, "b": 9.597, "c": 9.602, "alpha": 60.23, "beta": 89.87, "gamma": 89.99}, "sites": [["Sr", "1a", 0, 0, 0], ["Sr", "1a", 0.0002, 0.3551, 0.2847], ["Sr", "1a", 0.2445, 0.0289, 0.3099], ["Sr", "1a", 0.2494, 0.306, 0.6652], ["Sr", "1a", 0.2546, 0.6619, 0.9545], ["Sr", "1a", 0.5005, 0.9707, 0.9698], ["Sr", "1a", 0.5028, 0.3354, 0.3323], ["Sr", "1a", 0.5039, 0.6861, 0.6237], ["Sr", "1a", 0.7472, 0.6631, 0.9806], ["Sr", "1a", 0.7493, 0.3402, 0.633], ["Sr", "1a", 0.7533, 0.9948, 0.3097], ["Sr", "1a", 0.9927, 0.6372, 0.6435], ["Cu", "1a", 0.0077, 0.9417, 0.6962], ["Cu", "1a", 0.2498, 0.668, 0.3642], ["Cu", "1a", 0.492, 0.2757, 0.031], ["Mn", "1a", 0.1574, 0.3371, 0.966], ["Mn", "1a", 0.3428, 0.0058, 0.6344], ["Mn", "1a", 0.5854, 0.6691, 0.301], ["Mn", "1a", 0.6757, 0.0092, 0.6319], ["Mn", "1a", 0.8244, 0.337, 0.9665], ["Mn", "1a", 0.9143, 0.6697, 0.2983], ["O", "1a", 0.0283, 0.6767, 0.1275], ["O", "1a", 0.0578, 0.5103, 0.4556], ["O", "1a", 0.0576, 0.8214, 0.3113], ["O", "1a", 0.1983, 0.8549, 0.6237], ["O", "1a", 0.2016, 0.9863, 0.8036], ["O", "1a", 0.225, 0.1792, 0.4785], ["O", "1a", 0.2743, 0.4934, 0.7937], ["O", "1a", 0.2993, 0.1679, 0.986], ["O", "1a", 0.3003, 0.3479, 0.118], ["O", "1a", 0.4387, 0.826, 0.3002], ["O", "1a", 0.444, 0.5152, 0.4661], ["O", "1a", 0.4713, 0.6585, 0.139], ["O", "1a", 0.507, 0.012, 0.4781], ["O", "1a", 0.5075, 0.1463, 0.6586], ["O", "1a", 0.5076, 0.8404, 0.7829], ["O", "1a", 0.6809, 0.3481, 0.1148], ["O", "1a", 0.6819, 0.174, 0.9813], ["O", "1a", 0.7139, 0.4942, 0.7965], ["O", "1a", 0.7485, 0.8242, 0.1552], ["O", "1a", 0.749, 0.672, 0.4533], ["O", "1a", 0.7516, 0.5171, 0.3081], ["O", "1a", 0.7863, 0.1792, 0.4749], ["O", "1a", 0.8165, 0.9945, 0.7952], ["O", "1a", 0.8195, 0.8608, 0.6203], ["O", "1a", 0.9913, 0.1848, 0.1352], ["O", "1a", 0.9924, 0.3109, 0.8277], ["O", "1a", 0.9933, 0.4899, 0.9617]]}}, "values": {"formation_energy_eV_per_atom": -2.513, "energy_above_hull_meV_per_atom": 0, "band_gap_eV": 1.94, "gap_is_direct": false, "least_direct_gap_eV": 2.32, "density_g_per_cm3": 5.33, "volume_Å3_per_atom": 13.0, "magnetic_order": "ferrimagnetic", "kind_of_order_is_decided_in_this_method": false, "net_moment_μB_per_formula_unit": 1.0, "dimensions_of_bonding": 3, "is_polar": true, "nearest_neighbours_Å": {"Mn–O": 1.8, "Cu–O": 1.96, "Sr–O": 2.4}, "neighbours": {"Sr1 and Sr6": "9 O at 2.45 to 2.96 Å", "Sr2 and Sr8": "9 O at 2.40 to 3.02 Å", "Sr3 and Sr4": "8 O at 2.46 to 2.74 Å", "Sr5": "8 O at 2.43 to 2.81 Å", "Sr7 and Sr12": "9 O at 2.45 to 2.84 Å", "Sr9, Sr10 and Sr11": "10 O at 2.55 to 3.10 Å", "Cu1, Cu2 and Cu3": "6 O (4 at 1.96 to 2.00 and 2 at 2.73 to 2.83 Å) and 2 Mn at 2.67 to 2.70 Å [CuO₄ square, angles 81 to 99°]", "Mn1, Mn2, Mn3, Mn4, Mn5 and Mn6": "6 O at 1.80 to 2.03 Å [MnO₆ octahedron, uneven bonds, angles 79 to 96°]", "O1, O6, O7, O12 and O22": "1 Mn at 1.80 to 1.85 Å, 4 Sr at 2.42 to 2.93 Å and 1 Cu at 2.73 to 2.83 Å", "O2, O3, O4, O5, O8, O9, O10 and O11": "1 Mn at 1.88 to 1.90 Å, 1 Cu at 1.99 to 2.00 Å (Mn–O–Cu 87 to 88°) and 4 Sr at 2.46 to 2.96 Å", "O13, O14, O15, O19, O20, O21, O25, O26 and O27": "2 Mn at 1.90 to 2.03 Å (80 to 84° apart) and 4 Sr at 2.53 to 2.78 Å", "O16 and O24": "1 Mn at 1.85 to 1.86 Å, 1 Cu at 1.96 to 1.97 Å (Mn–O–Cu 89°) and 4 Sr (2 at 2.45 to 2.67 and 2 at 3.00 to 3.10 Å)", "O17 and O23": "1 Mn at 1.86 Å, 1 Cu at 1.97 Å (Mn–O–Cu 88 to 89°) and 4 Sr (1 at 2.45 and 3 at 2.79 to 2.96 Å)", "O18": "1 Mn at 1.81 Å, 4 Sr (3 at 2.40 to 2.64 and 1 at 2.96 Å) and 1 Cu at 2.78 Å"}, "shortest_distances_of_other_pairs_Å": {"Mn–Mn": 2.56, "Sr–Mn": 3.11, "Sr–Cu": 3.2, "Sr–Sr": 3.47}, "lowest_mixture_of_other_formulas": [{"formula": "Sr7Mn4O15", "space_group": "P2_1/c", "share_of_atoms": 0.812, "formation_energy_eV_per_atom": -2.709, "structure_is_from": "the Materials Project"}, {"formula": "SrCuO2", "space_group": "Cmcm", "share_of_atoms": 0.125, "formation_energy_eV_per_atom": -1.993, "structure_is_from": "the Materials Project"}, {"formula": "CuO", "space_group": "C2/c", "share_of_atoms": 0.062, "formation_energy_eV_per_atom": -0.813, "structure_is_from": "the Materials Project"}], "energy_above_that_mixture_meV_per_atom": -12}, "notes_on_the_results": {"notes": ["Through its 8 to 10 O, each Sr shares faces with 4 to 6 Sr and 2 to 4 Mn, edges with 2 to 4 Sr and 2 to 3 Cu, and corners with 4 to 6 Sr, 0 to 2 Cu and 2 to 4 Mn. Through its 6 O, each Cu shares faces with 2 Mn, edges with 9 Sr, and corners with 6 Sr. Through its 6 O, each Mn shares faces with 6 Sr, 1 Cu and 1 Mn, and corners with 6 Sr.", "The magnetic order is undecided, since the lowest states are too close to rank with confidence.", "The gap depends on the order: in r²SCAN+U and on the same k-points, another state, with opposed spins and no net moment, has a gap that is 0.08 eV wider.", "Occupations of the d shells' natural orbitals, out of 1 for each spin, with U = 3 eV on Cu and 1.7 eV on Mn: Cu1, majority 1.00 × 3, 0.99, 0.98 and minority 1.00 × 3, 0.98, 0.41; Cu2, majority 1.00 × 3, 0.99, 0.98 and minority 1.00 × 3, 0.98, 0.41; Cu3, majority 1.00 × 3, 0.99, 0.98 and minority 1.00 × 2, 0.99, 0.98, 0.42; Mn1, majority 0.99 × 3, 0.49, 0.48 and minority 0.34, 0.33, 0.15 × 2, 0.13. Other sites are left out.", "The electrons with a U may settle in several states, and this is the lowest that a search found in this cell.", "The band gap runs from the top of the valence bands at Γ in the majority spin to the bottom of the conduction bands at Γ in the other. The least direct gap within one spin lies at a point near k = (0.26, 0.53, 0.3). Here k is in the reciprocal axes of the conventional cell."]}, "run_times": {"relaxation_and_ground_state": ["The learned potential PET-OMat, first guess at the structure, which DFT may not use (48 atoms): 19 s on 4 vCPUs (AMD EPYC).", "r²SCAN+U single point, 111 runs: from 12 s (48 atoms, 8 k-points, spin-polarised, light settings) to 4.9 min (96 atoms, 32 k-points, spin-polarised) on 16 vCPUs, summing to 1.8 h.", "r²SCAN+U search for the lowest filling of the orbitals, 2 runs (48 atoms, 8 k-points, spin-polarised, light settings): 35 s to 3.4 min each on 16 vCPUs (AMD EPYC).", "r²SCAN+U relaxation, 5 runs (spin-polarised, 5 steps): from 96 s (48 atoms, 3×3×3 k-mesh) to 2.8 min (96 atoms, 12 k-points) on 16 vCPUs (AMD EPYC), summing to 11 min.", "r²SCAN+U single point with band energies, 2 runs (48 atoms, 64 k-points, spin-polarised): 3.0 min (bands at 37 k-points) and 5.6 min (bands at 107 k-points) on 16 vCPUs (AMD EPYC).", "Together these used 35 vCPU-hours."]}}